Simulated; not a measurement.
{"formula": "La3AlSn3", "space_group": "C2/m", "property": "magnetic ground state among collinear orders", "method": {"name": "r²SCAN", "program": "dft", "known_error": "On metals with no moment on V to Ni or in an f shell in our tests, it told rightly whether a magnet has a net moment or is an antiferromagnet in 4 of 7, gave moments to 7 of 18 that have no magnetic order, and made weak magnets' moments several times too large. Its competing phases and elements may have used any of our builds. Put on one zero, their energies agreed within 0.13 meV per atom in nine of ten, but about one magnetic run in fifty ended in another state."}, "notes": ["The moments are spins alone, and a site's is that within a sphere whose radius is about 0.4 of its atom's shortest bond.", "A label such as La1 counts that element's sites, in the structure's order.", "The values with spin–orbit coupling rest on a further run, with no atom moved and the spins started along c. All the others leave it out."], "caution": "Some of these results are doubtful; see the notes after them.", "structure": {"cell": {"a": 12.01, "b": 4.692, "c": 15.531, "beta": 108.59}, "sites": [["La", "4i", 0.0148, 0, 0.3828], ["La", "4i", 0.1033, 0, 0.9215], ["La", "4i", 0.2346, 0, 0.2311], ["Al", "4i", 0.2739, 0, 0.6187], ["Sn", "4i", 0.3471, 0, 0.4553], ["Sn", "4i", 0.3793, 0, 0.9237], ["Sn", "4i", 0.4849, 0, 0.7686]], "relaxed_in": "r²SCAN", "starting_structure": "a calculated one from the Alexandria database"}, "values": {"magnetic_order": "ferromagnetic", "kind_of_order_is_decided_in_this_method": true, "net_moment_μB_per_formula_unit": 0.5, "magnetisation_T": 0.028, "site_moments_μB": {"La1": 0.13, "La3": 0.06}, "spin_polarisation_at_fermi_level_percent": -3, "with_spin_orbit": {"net_spin_moment_μB_per_formula_unit": 0.47}, "without_it_on_the_same_k_points": {"net_spin_moment_μB_per_formula_unit": 0.48}, "list_of_orders": [{"order": "parallel spins", "energy_meV_per_magnetic_atom": 0}, {"order": "no moments", "energy_meV_per_magnetic_atom": 12.5}]}, "ground_state": {"method": "r²SCAN", "program": "dft", "energy_above_hull_meV_per_atom": 28}, "notes_on_the_results": {"notes": ["By their coarse meshes of k-points, the list's energies can be several meV off.", "The polarisation is averaged over about 0.1 eV, and is negative since it favours the minority spin.", "DFT often gives a metal weak moments that the real one lacks, so this one's may not be real.", "This is the lowest state found from seven collinear starts. The list's distances and energies, per magnetic atom, are from rougher runs with fewer k-points, on the structure relaxed from parallel spins. With the two compared states relaxed and with the full k-points, the best other state lies 10.6 meV per magnetic atom higher. Most of the moment lies outside the spheres of the atoms that count as magnetic, so these energies aren't couplings between those atoms' spins. The atoms that count as magnetic here are 1/3 of the La."]}}